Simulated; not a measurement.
{"formula": "Gd3OSF5", "space_group": "Pm", "property": "effective masses", "method": {"name": "r²SCAN without spin–orbit coupling or phonons, as the bare bands' conductivity masses, averaged over each edge's carriers at 300 K", "program": "The DFT code and BoltzTraP2 26.3.1"}, "notes": ["A carrier's mass is the harmonic mean over directions.", "The distance to the next band is the least at one k-point, among the states within 0.1 eV of the edge.", "Spin–orbit coupling on its heavy atoms can change the masses markedly.", "The moments are held in their order, which a real crystal may have lost at 300 K. Another order, even of nearly the same energy, can halve or double a heavy mass.", "Values are capped at 50 mₑ. A heavier mass is only rough, and the interpolation's noise can make it far too light.", "The remaining notes are on the crystal's structure and ground state.", "The gap of a halide in r²SCAN is typically 25 to 35% too narrow, by our tests.", "r²SCAN can choose the wrong magnetic order, or give one to a crystal that really has none."], "caution": "Some of these results are doubtful; see the notes after them.", "structure": {"cell": {"a": 9.454, "b": 3.724, "c": 9.509, "beta": 119.56}, "sites": [["Gd", "1a", 0, 0, 0], ["Gd", "1a", 0.1671, 0, 0.6868], ["Gd", "1a", 0.4516, 0, 0.1384], ["Gd", "1b", 0.2725, 0.5, 0.3755], ["Gd", "1b", 0.5725, 0.5, 0.868], ["Gd", "1b", 0.7455, 0.5, 0.5573], ["O", "1a", 0.251, 0, 0.2196], ["O", "1a", 0.4321, 0, 0.8842], ["S", "1a", 0.539, 0, 0.6039], ["S", "1b", 0.1952, 0.5, 0.9337], ["F", "1a", 0.1429, 0, 0.4336], ["F", "1a", 0.7102, 0, 0.3917], ["F", "1a", 0.7551, 0, 0.9977], ["F", "1a", 0.9152, 0, 0.7054], ["F", "1b", 0.0123, 0.5, 0.1534], ["F", "1b", 0.2983, 0.5, 0.6458], ["F", "1b", 0.4906, 0.5, 0.3184], ["F", "1b", 0.5969, 0.5, 0.1224], ["F", "1b", 0.8235, 0.5, 0.8397], ["F", "1b", 0.9892, 0.5, 0.5559]], "relaxed_in": "r²SCAN", "starting_structure": "a calculated one from the Materials Project"}, "values": {"electron_mass_mₑ": "over 50", "electron_masses_by_direction_mₑ": {"along b": "over 50", "at 15° from the normal to the bc plane": "over 50", "at 15° from c": "over 50"}, "electron_density_of_states_mass_mₑ": 49, "effective_density_of_conduction_states_at_300_K_per_cm3": 8.5e+21, "distance_to_the_next_conduction_band_of_its_spin_eV": 0.0, "hole_mass_mₑ": 2.3, "hole_masses_by_direction_mₑ": {"along b": 0.88, "at 3° from c": 7.3, "at 3° from the normal to the bc plane": 42}, "hole_density_of_states_mass_mₑ": 4.0, "effective_density_of_valence_states_at_300_K_per_cm3": 2e+20, "distance_to_the_next_valence_band_of_its_spin_eV": 0.01}, "ground_state": {"method": "r²SCAN", "program": "dft", "energy_above_hull_meV_per_atom": 1, "magnetic_order": "antiferromagnetic", "kind_of_order_is_decided_in_this_method": false}, "notes_on_the_results": {"notes": ["Electrons: 280 mₑ along b, 13000 at 15° from the normal to the bc plane and 21000 at 15° from c, with a harmonic mean of 810. Their density-of-states mass, with all bands and valleys, is 48.6 mₑ. At the edge's own wavevector, the next band of its spin lies 0.01 eV higher. Among the states within 0.1 eV of the edge, that vertical distance falls to zero.", "The conduction bottom is probably gadolinium's empty 4f level, as it chiefly was in 161 of the 162 similar crystals with such heavy electrons whose edges we analysed. The electrons' masses then depend strongly on where that level falls, and in one repeat a second code's was nearly three times as heavy.", "The magnetic cell is twice as large as the crystal's primitive cell. That folds the bands, so the next band can be the same one, brought from another wavevector.", "The remaining notes are on the crystal's structure and ground state.", "The magnetic order is undecided, since the lowest states are too close to rank with confidence.", "The gap depends on the order: in r²SCAN and on the same k-points, another state, with a net moment of 7.0 μB per formula unit, has a gap that is 0.07 eV narrower."], "on_the_method": {"known_error": "We have no test on magnets or on bands as narrow as its electrons', whose masses depend strongly on the functional, and whose real carriers often hop as small polarons."}}, "run_times": {"this_property": ["r²SCAN single point with band energies, 10 runs (40 atoms, 72 k-points, spin-polarised): from 82 s (bands at 1 k-point) to 8.9 min (bands at 160 k-points) on 16 vCPUs, summing to 42 min.", "BoltzTraP2, band interpolation and Boltzmann transport (40 atoms, 48 bands, 575 irreducible k-points): 12 s on 4 vCPUs (Intel Xeon).", "Together these used 11 vCPU-hours."]}}